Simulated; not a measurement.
{"formula": "TlMgPuO6", "space_group": "P4_2nm", "property": "relaxed structure and formation energy", "method": {"name": "r²SCAN", "program": "dft", "known_error": "On compounds of Pa to Cm in our tests, with or without rVV10, it missed over 50 measured formation enthalpies by 0.07 to 0.08 eV per atom and 147 volumes by 2.2% on average."}, "notes": ["A learned potential took the relaxation's first steps, and DFT finished it. No distortion of lower symmetry was looked for, except any that an order of spins or orbitals brings, so the crystal may be unstable against one.", "The values with spin–orbit coupling rest on a further run, with no atom moved and the spins started along c. All the others leave it out. With Pa to Cm we haven't tested the coupling's effect on the formation energy against measurement, and it can differ much between functionals and between programs.", "The hull is built from a list of measured and predicted phases of these elements, in the same method. Most of those were relaxed by a learned potential and then loosely by DFT, which in a few left the potential's cell as it was.", "In our tests the cohesive energies of Th to Cm missed by up to 1 eV per atom.", "Without spin–orbit coupling, which lowers free atoms of Tl, Pb, Bi and Po, the cohesive energy is too high.", "The density takes Pu's mass number as 244.", "A label such as O1 counts that element's sites, in the structure's order.", "Our list of phases has no other structure of this formula, so none was compared.", "A partly filled 5f shell has several states in r²SCAN, and a calculation can end in one that is up to 0.1 eV per atom above the lowest, with another gap and another ranking of the magnetic orders.", "The moments on plutonium are the spins alone, without the orbital moment, which opposes the spin and is usually as large or larger. The real moments on plutonium, and their order, may be quite different, or they may vanish.", "Plutonium has no stable isotope, so this crystal is radioactive.", "Its gap is called direct or indirect in the zone of the magnetic cell, which is twice as large as the crystal's primitive cell and folds its bands. r²SCAN puts the filled 5f levels of plutonium too high and the empty ones too low, so the real gap may be much wider than r²SCAN's, as it was by 1.5 to 2 eV in our tests of three dioxides.", "With spin–orbit coupling a gap in r²SCAN is usually too narrow, so it needn't be nearer the real one than the gap without.", "r²SCAN can choose the wrong magnetic order, or give one to a crystal that really has none."], "caution": "Some of these results are doubtful; see the notes after them.", "structure": {"cell": {"a": 4.902, "c": 9.741}, "sites": [["Tl", "2a", 0, 0, 0], ["Mg", "2a", 0, 0, 0.3316], ["Pu", "2a", 0, 0, 0.6661], ["O", "4c", 0.183, 0.183, 0.5053], ["O", "4c", 0.2004, 0.2004, 0.8148], ["O", "4c", 0.2114, 0.2114, 0.174]], "relaxed_in": "r²SCAN", "before_relaxation": {"source": "a calculated one from the Alexandria database", "space_group": "P4_2nm", "cell": {"a": 4.977, "c": 9.807}, "sites": [["Tl", "2a", 0, 0, 0], ["Mg", "2a", 0, 0, 0.3307], ["Pu", "2a", 0, 0, 0.6656], ["O", "4c", 0.1819, 0.1819, 0.5053], ["O", "4c", 0.2001, 0.2001, 0.8139], ["O", "4c", 0.2117, 0.2117, 0.1739]]}}, "values": {"formation_energy_eV_per_atom": -1.99, "energy_above_hull_meV_per_atom": 86, "cohesive_energy_eV_per_atom": 4.67, "band_gap_eV": 1.19, "gap_is_direct": true, "least_direct_gap_eV": 1.19, "density_g_per_cm3": 8.07, "volume_Å3_per_atom": 13.0, "magnetic_order": "antiferromagnetic", "kind_of_order_is_decided_in_this_method": true, "net_moment_μB_per_formula_unit": 0.0, "formation_energy_with_spin_orbit_eV_per_atom": -2.052, "band_gap_with_spin_orbit_eV": 1.04, "dimensions_of_bonding": 3, "is_polar": true, "nearest_neighbours_Å": {"Pu–O": 2.0, "Mg–O": 2.08, "Tl–O": 2.2}, "neighbours": {"Tl": "6 O (2 at 2.20, 2 at 2.24 and 2 at 2.28 Å) [TlO₆ octahedron, angles 75 to 102°]", "Mg": "6 O (2 at 2.08, 2 at 2.11 and 2 at 2.12 Å) [MgO₆ octahedron, angles 74 to 99°]", "Pu": "6 O (2 at 2.00, 2 at 2.01 and 2 at 2.02 Å) [PuO₆ octahedron, angles 78 to 97°]", "O1": "1 Pu at 2.02 Å, 1 Mg at 2.11 Å and 1 Tl at 2.20 Å", "O2": "1 Pu at 2.01 Å, 1 Mg at 2.08 Å and 1 Tl at 2.28 Å", "O3": "1 Pu at 2.00 Å, 1 Mg at 2.12 Å and 1 Tl at 2.24 Å"}, "shortest_distances_of_other_pairs_Å": {"Tl–Mg": 3.23, "Tl–Pu": 3.25, "Mg–Pu": 3.26}, "lowest_mixture_of_other_formulas": [{"formula": "PuO2", "space_group": "Fm-3m", "share_of_atoms": 0.333, "formation_energy_eV_per_atom": -3.581, "structure_is_from": "the Materials Project"}, {"formula": "Tl2O3", "space_group": "Ia-3", "share_of_atoms": 0.278, "formation_energy_eV_per_atom": -0.783, "structure_is_from": "the Materials Project"}, {"formula": "MgO", "space_group": "Fm-3m", "share_of_atoms": 0.222, "formation_energy_eV_per_atom": -2.973, "structure_is_from": "the Materials Project"}, {"formula": "O2", "space_group": "C2/m", "share_of_atoms": 0.167, "formation_energy_eV_per_atom": -0.028, "structure_is_from": "the Materials Project"}], "energy_above_that_mixture_meV_per_atom": 86}, "notes_on_the_results": {"notes": ["Through its 6 O, Tl shares edges with 1 Mg and 1 Pu, and corners with 4 Mg and 4 Pu. Through its 6 O, Mg shares edges with 1 Tl and 1 Pu, and corners with 4 Tl and 4 Pu. Through its 6 O, Pu shares edges with 1 Tl and 1 Mg, and corners with 4 Tl and 4 Mg.", "The formation energy is relative to hcp Tl, hcp Mg, distorted δ-Pu (not its usual form, antiferromagnetic in r²SCAN, unlike the real metal) and O₂ molecules.", "Its band edges weren't searched for again with spin–orbit coupling, so its gap with that may be too wide."]}, "run_times": {"relaxation_and_ground_state": ["The learned potential PET-OMat, first guess at the structure, which DFT may not use (18 atoms): 7 s on 4 vCPUs (AMD EPYC).", "r²SCAN single point, 7 runs: from 18 s (18 atoms, 75 k-points, light settings) to 63 s (18 atoms, 75 k-points, spin-polarised) on 4 vCPUs (Intel Xeon), summing to 5.2 min.", "r²SCAN single point, 13 runs (spin-polarised): from 13 s (36 atoms, 32 k-points, light settings) to 2.2 min (36 atoms, 96 k-points) on 16 vCPUs, summing to 13 min.", "r²SCAN relaxation (18 atoms, 75 k-points, spin-polarised, 7 steps): 59 s on 16 vCPUs (Intel Xeon).", "r²SCAN single point with band energies, 3 runs (36 atoms, spin-polarised): from 47 s (96 k-points, bands at 5 k-points) to 4.4 min (96 k-points, bands at 74 k-points) on 16 vCPUs, summing to 6.2 min.", "r²SCAN+SOC single point with band energies (36 atoms, 12 k-points, bands at 11 k-points): 6.1 min on 16 vCPUs (Intel Xeon).", "Together these used 7.4 vCPU-hours."]}}